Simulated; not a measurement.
{"title": "HF splitting its H–F bond, from starts over TiF and O, on bare tetragonal SrTiO₃(001), TiO₂-ended (after 1 HF)", "sort": "a cation's further halogenation", "process": "chemical etching, by neutral molecules or atoms in a vacuum, with no ions, light or solvent", "equation": "*TiF + HF(g) → *TiF–F + H (on 1 O)", "notation": "A star marks an atom that is bound to the rest of the solid, a dot a dangling bond, and (g) one molecule or atom in the gas. A cation is written with every halogen that touches it, shared ones included, and without its other anions, so that isn't its valence.", "surface": "bare tetragonal SrTiO₃(001), TiO₂-ended. The surface had already been through *Ti + *O + HF(g) → *Ti–F + *O–H. Each earlier step gave the lowest such product that a search found, whatever its barrier.", "molecules": ["HF, hydrogen fluoride"], "series": [{"series": "A molecule parts over two of the surface's atoms (the etchant: HF; the proton's relay: none; the earlier steps: 1 × HF on one cation; the atoms to which its halves are drawn: a cation and O)", "what_changes": "the surface and its site", "here": "bare tetragonal SrTiO₃(001), TiO₂-ended; Ti and O"}, {"series": "A molecule parts over two of the surface's atoms (the etchant: HF; the proton's relay: none; the surface: bare tetragonal SrTiO₃(001), TiO₂-ended; the atoms to which its halves are drawn: Ti and O; the earlier steps' gas: HF)", "what_changes": "the number of earlier steps on that atom", "here": "1"}, {"series": "A molecule parts over two of the surface's atoms (the etchant: HX; the proton's relay: none; the surface: bare tetragonal SrTiO₃(001), TiO₂-ended; the earlier steps: 1 × HX on one Ti; the atoms to which its halves are drawn: Ti and O)", "what_changes": "the halogen X", "here": "F"}], "method": {"slab": "The slab was cut from the bulk crystal, with 5 planes, of which the lowest 2 are held. Its back is bare and relaxed. For this record DFT relaxed all but the 40 held atoms of the slab's 106 (Sr₁₆Ti₂₄HO₆₄F), in a periodic cell of 11.00 by 11.00 Å at 90° (1.21 nm²) that is 25 Å high.", "dft": "Plane-wave PAW DFT, with a cutoff of 570 eV (around which the plane waves fade out), a 2×2 mesh of k-points shifted from Γ by 0.5 and 0.5 of a step, Gaussian smearing of 0.01 eV and a dipole correction. Each gas is one molecule in a box, at the same cutoff. Structures were converged on r²SCAN+rVV10's own forces, to 0.03 eV/Å unless a doubt says otherwise, by our optimiser, in which a learned potential only chooses the next point. Each energy is then a single point with a search for lower electronic states, magnetic ones included. The values in HSE06-D3(BJ), rev-vdW-DF2, RPBE and ωB97M-V are such single points on r²SCAN+rVV10's structures, and not those methods' own minima or saddles. RPBE has no dispersion term, so can put a state that dispersion binds, as it does a large adsorbed molecule, far too high.", "search": "Paths were searched with the potential PET-MAD (PET-MAD-S 1.6, learned from r²SCAN without spin), with D3(BJ) added. From 4 choices of reacting atoms it relaxed 103 poses with the bonds half made, tried to climb from 9 of them to saddles, and drove the bonds from 10 other starts, and found 4 paths, repeats included. 2 of the lowest paths were then tried in DFT. The record gives one that runs downhill from the gas if there is one, and otherwise the lowest, preferring those without side reactions. Each saddle has a negative curvature in DFT, and was followed down on both sides. A lower path, or another reaction altogether, may exist. Any barrier between the gas and the path's start wasn't searched for in DFT. Beside those counts, a second search from 27 new starts, with another learned potential, offered DFT one further path. The path that is given came from it.", "zero_point_terms": "They are harmonic, from the vibrations of 13 atoms at and around the reacting bonds, with all the others held.", "warnings": "The optimiser's points go through the program's interface for dynamics, which can warn of a trajectory's energy whenever the search jumps to an unrelated structure. A real change of electronic state at a given structure shows against its single point, and is then listed as a doubt."}, "known_errors": ["This sort of step hasn't been checked against measurements. Where 17 saddles from the same search were set against experiments, mostly for small molecules on silicon and metals, r²SCAN+rVV10's energy from the gas was off by 0.38 eV on average (70% of their mean size), and too low in 16.", "In a random 44 steps with a whole barrier, a harder search from another seed moved that by a mean 0.04 eV (3%), and lowered no highest saddle by over 0.05 eV, but in two it found only a barrier 0.3 or 0.5 eV (5 or 48%) higher. Of eight with a partial or stray path, it lowered one by 1.05 eV (75% of those barriers' mean). Of 11 with no barrier, it gave a saddle in one. ", "Energies are electronic ones, extrapolated to no smearing, with no zero-point, thermal or entropy terms and no spin–orbit coupling. They hold for this slab and coverage, and the slab's size wasn't varied for this case.", "A surface that earlier steps prepared may not be in its lowest form. "], "doubts": ["This slab is the plain cut of the crystal's low-temperature form, and leaves out any reconstruction of the real face.", "Some of these results are doubtful; see the notes after them."], "reacting_bonds": {"mechanism_searched": "The molecule's F goes to Ti. Its H is drawn towards O, but may end elsewhere.", "site_and_mechanism": "over two bonded atoms", "bonds_to_form": ["Ti81–F107"], "bonds_to_break": ["F107–H108"], "pairs_that_the_search_drew_together": ["O93–H108"], "bonds_free_to_break_or_stay": ["Ti81–O93"]}, "outcome": "One saddle was found on the path. The lowest product found is another form of *TiF–F + H (on 1 O).", "values": [{"quantity": "barrier", "definition": "The energy of the saddle less that of the adsorbed complex. The path itself starts 0.62 eV above the latter, and no barrier between those two was calculated.", "eV": {"r²SCAN+rVV10": 1.05, "HSE06-D3(BJ)": 1.1, "rev-vdW-DF2": 0.96, "RPBE": 0.77, "ωB97M-V": 1.18}, "agreement": "The slab's 4 methods with dispersion span 0.22 eV, or 21% of r²SCAN+rVV10's value.", "zero_point_term_to_add_eV": {"r²SCAN+rVV10": -0.01}}, {"quantity": "saddle's energy from the gas", "definition": "The energy of the saddle less that of the reactants apart. It's negative where the saddle lies below the gas's level.", "eV": {"r²SCAN+rVV10": 0.02, "HSE06-D3(BJ)": 0.16, "rev-vdW-DF2": 0.09, "RPBE": 0.37, "ωB97M-V": 0.23}, "agreement": "The slab's 4 methods with dispersion agree on the sign, and span 0.21 eV.", "zero_point_term_to_add_eV": {"r²SCAN+rVV10": 0.05}}, {"quantity": "reverse barrier", "definition": "The energy of the saddle less that of the path's end.", "eV": {"r²SCAN+rVV10": 0.82, "HSE06-D3(BJ)": 1.01, "rev-vdW-DF2": 0.84, "RPBE": 1.24, "ωB97M-V": 1.06}, "agreement": "The slab's 4 methods with dispersion span 0.24 eV, or 29% of r²SCAN+rVV10's value.", "zero_point_term_to_add_eV": {"r²SCAN+rVV10": -0.04}}, {"quantity": "adsorption energy", "definition": "The energy of the adsorbed complex less that of the reactants apart. It's negative where the gas binds, before it reacts. Only places near the reacting sites were searched.", "eV": {"r²SCAN+rVV10": -1.03, "HSE06-D3(BJ)": -0.94, "rev-vdW-DF2": -0.88, "RPBE": -0.4, "ωB97M-V": -0.95}, "agreement": "The slab's 4 methods with dispersion agree on the sign, and span 0.15 eV, or 15% of r²SCAN+rVV10's value. RPBE, without dispersion, has the same sign as r²SCAN+rVV10.", "zero_point_term_to_add_eV": {"r²SCAN+rVV10": 0.06}}, {"quantity": "reaction energy", "definition": "The energy of the path's end less that of the reactants apart. It's negative where the step releases energy. The product is the minimum in which this path ends, and may not be the lowest.", "eV": {"r²SCAN+rVV10": -0.8, "HSE06-D3(BJ)": -0.85, "rev-vdW-DF2": -0.75, "RPBE": -0.87, "ωB97M-V": -0.83}, "agreement": "The slab's 4 methods with dispersion agree on the sign, and span 0.10 eV, or 12% of r²SCAN+rVV10's value. RPBE, without dispersion, has the same sign as r²SCAN+rVV10.", "zero_point_term_to_add_eV": {"r²SCAN+rVV10": 0.09}}, {"quantity": "reaction energy to the lowest product found", "definition": "The energy of the same bond's splitting, to the lowest product found, which another step's search on this surface had reached, and DFT relaxed again here. No path to that product was calculated. This case's series take this value. In it Ti81 is bonded to O97, O89, O102, F105, F107 and O94; F107 is bonded to Ti87 and Ti81; H108 is bonded to O93. The lowest product also has Ti81–O94, Ti81–O102 and Ti82–F105 formed, and Sr65–O89, Sr69–O89, O77–Ti81, Ti81–O93 and Ti81–O101 parted, which its energy includes.", "eV": {"r²SCAN+rVV10": -1.32, "HSE06-D3(BJ)": -1.22, "rev-vdW-DF2": -1.19, "RPBE": -1.11, "ωB97M-V": -1.22}, "agreement": "The slab's 4 methods with dispersion agree on the sign, and span 0.13 eV, or 10% of r²SCAN+rVV10's value. RPBE, without dispersion, has the same sign as r²SCAN+rVV10."}], "rate_constants": {"about": "log₁₀ of rates in s⁻¹ over one saddle at one site, by harmonic transition-state theory. Each takes its method's energies, and r²SCAN+rVV10's quantum vibrations of the atoms that the zero-point terms cover, with those under 50 cm⁻¹ raised to that. The spread is that of the methods with dispersion. It isn't the whole error, since tunnelling, other paths, anharmonic motion and the other atoms' entropy are left out. None is given where a barrier is too low for the theory, or from a molecule that the method binds by under 3kT. They haven't been checked against measurements, and aren't rates of growth or etching.", "tables": [{"of": "From the gas over the saddle. It's for a free site and an ideal gas at 1 Torr, and holds while adsorbed molecules mostly desorb again. None is given where they would mostly fill the site.", "rates": [{"celsius": 250, "log10_per_second": {"r²SCAN+rVV10": 1.9, "HSE06-D3(BJ)": 0.5, "rev-vdW-DF2": 1.2, "RPBE": -1.5, "ωB97M-V": -0.2}, "spread_in_decades": 2.1}, {"celsius": 600, "log10_per_second": {"r²SCAN+rVV10": 2.0, "HSE06-D3(BJ)": 1.1, "rev-vdW-DF2": 1.6, "RPBE": -0.1, "ωB97M-V": 0.7}, "spread_in_decades": 1.3}]}, {"of": "From the adsorbed complex over the saddle. The molecule can desorb instead, so this doesn't rank gases by how readily they react.", "rates": [{"celsius": 25, "log10_per_second": {"r²SCAN+rVV10": -4.8, "HSE06-D3(BJ)": -5.7, "rev-vdW-DF2": -3.4, "RPBE": -0.1, "ωB97M-V": -7.1}, "spread_in_decades": 3.7}, {"celsius": 250, "log10_per_second": {"r²SCAN+rVV10": 2.7, "HSE06-D3(BJ)": 2.2, "rev-vdW-DF2": 3.6, "RPBE": 5.4, "ωB97M-V": 1.4}, "spread_in_decades": 2.2}, {"celsius": 600, "log10_per_second": {"r²SCAN+rVV10": 6.7, "HSE06-D3(BJ)": 6.4, "rev-vdW-DF2": 7.2, "RPBE": 8.3, "ωB97M-V": 5.9}, "spread_in_decades": 1.3}]}, {"of": "Backwards from the path's end over the saddle.", "rates": [{"celsius": 25, "log10_per_second": {"r²SCAN+rVV10": -1.5, "HSE06-D3(BJ)": -4.7, "rev-vdW-DF2": -1.7, "RPBE": -8.5, "ωB97M-V": -5.5}, "spread_in_decades": 4.0}, {"celsius": 250, "log10_per_second": {"r²SCAN+rVV10": 4.0, "HSE06-D3(BJ)": 2.2, "rev-vdW-DF2": 3.8, "RPBE": 0.0, "ωB97M-V": 1.7}, "spread_in_decades": 2.3}, {"celsius": 600, "log10_per_second": {"r²SCAN+rVV10": 6.8, "HSE06-D3(BJ)": 5.7, "rev-vdW-DF2": 6.7, "RPBE": 4.4, "ωB97M-V": 5.4}, "spread_in_decades": 1.4}]}]}, "states": {"about": "All of these are r²SCAN+rVV10's, unless a key names another method. An atom's number is its place in the cell, and a bonded neighbour is any atom within about 1.3 times the sum of the covalent radii, which at a saddle can be a mere contact. Energies count from the surface before the step, with any arriving gas far away. An imaginary wavenumber is from DFT's curvature along a direction that the optimiser's model gave, so its size is a lower limit. Stiff vibrations are the harmonic ones above 1300 cm⁻¹, of the atoms around the reacting bonds alone. A slab's gap and edges are those of the whole thin slab at its k-points, surface states and underside included, so they aren't the material's own. Those points omit Γ, so they can overstate even the slab's gap, and serve only to compare states. Where a molecule has no bound empty level, its LUMO is a state of its box. The dipole is the whole cell's, and is positive where its positive end is on top.", "in_order": [{"state": "the surface before the step", "is": "a minimum", "lengths_Å": {"Ti81–O93": 2.11}, "stiff_vibrations_per_cm": [3703], "bonded_neighbours_Å": {"Ti81": "F105 1.78, O89 1.83, O97 1.84, O93 2.11, O101 2.20, O77 2.22", "O93": "Ti88 1.83, Ti81 2.11, Sr71 2.60, Sr66 2.67"}, "bader_charges_e": {"Ti81": 2.36, "O93": -1.24}, "gap_eV": {"r²SCAN+rVV10": 1.87, "HSE06-D3(BJ)": 3.02}, "band_edges_from_the_vacuum_eV": {"r²SCAN+rVV10": {"highest_filled": -6.04, "lowest_empty": -4.17}, "HSE06-D3(BJ)": {"highest_filled": -6.74, "lowest_empty": -3.72}}, "dipole_e_Å": -0.26}, {"state": "the arriving gas", "is": "a molecule of HF", "lengths_Å": {"F107–H108": 0.92}, "stiff_vibrations_per_cm": [4095], "bonded_neighbours_Å": {"F107": "H108 0.92", "H108": "F107 0.92"}, "bader_charges_e": {"F107": -0.72, "H108": 0.72}, "homo_lumo_gap_eV": {"r²SCAN+rVV10": 9.73, "HSE06-D3(BJ)": 10.74}}, {"state": "the adsorbed complex", "is": "a minimum off the path, the lowest that was found with the gas whole, which may lie at another site", "energy_eV": -1.03, "lengths_Å": {"F107–H108": 1.03, "F107–Ti88": 2.12, "H108–F105": 1.34}, "stiff_vibrations_per_cm": [2138, 3718], "bonded_neighbours_Å": {"Ti88": "O93 1.82, O98 1.86, O76 1.97, O103 2.05, O92 2.12, F107 2.12", "F105": "Ti81 1.95", "F107": "H108 1.03, Ti88 2.12", "H108": "F107 1.03"}, "bader_charges_e": {"Ti88": 2.34, "F105": -0.74, "F107": -0.77, "H108": 0.75, "sum over the atoms from the gas": -0.02}, "gap_eV": {"r²SCAN+rVV10": 1.87, "HSE06-D3(BJ)": 3.03}, "dipole_e_Å": -0.25, "other_bonds_since_the_reactants": "Ti88–F107 formed"}, {"state": "the path's start", "is": "a minimum", "energy_eV": -0.41, "lengths_Å": {"Ti81–F107": 3.43, "F107–H108": 0.97, "O93–H108": 1.58, "Ti81–O93": 2.17}}, {"state": "the saddle", "is": "a saddle", "energy_eV": 0.02, "lengths_Å": {"Ti81–F107": 2.5, "F107–H108": 1.33, "O93–H108": 1.06, "Ti81–O93": 2.31}, "angles_deg": {"H108–F107–Ti81": 66, "O93–Ti81–F107": 58}, "imaginary_wavenumber_per_cm": 120, "stiff_vibrations_per_cm": [1428, 2124, 2808], "bonded_neighbours_Å": {"Ti81": "F105 1.77, F107 2.50, O89 1.81, O97 1.84, O101 2.22, O93 2.31, O77 2.51", "O93": "H108 1.06, Ti88 2.01, Ti81 2.31, Sr71 2.60, Sr66 2.68", "F107": "Ti81 2.50", "H108": "O93 1.06"}, "bader_charges_e": {"Ti81": 2.34, "O93": -1.36, "F107": -0.77, "H108": 0.65, "sum over the atoms from the gas": -0.12}, "gap_eV": {"r²SCAN+rVV10": 1.86, "HSE06-D3(BJ)": 3.02}, "dipole_e_Å": -0.54}, {"state": "the path's end", "is": "a minimum", "energy_eV": -0.8, "lengths_Å": {"Ti81–F107": 1.84, "F107–H108": 1.84, "O93–H108": 0.96, "Ti81–O93": 3.51}, "stiff_vibrations_per_cm": [3723, 3763], "bonded_neighbours_Å": {"Ti81": "O89 1.76, O97 1.77, F105 1.78, F107 1.84", "O93": "H108 0.96, Ti88 1.94, Sr71 2.55, Sr66 2.62", "F107": "Ti81 1.84", "H108": "O93 0.96"}, "bader_charges_e": {"Ti81": 2.31, "O93": -1.3, "F107": -0.71, "H108": 0.62, "sum over the atoms from the gas": -0.09}, "gap_eV": {"r²SCAN+rVV10": 1.88, "HSE06-D3(BJ)": 3.04}, "dipole_e_Å": -0.18, "other_bonds_since_the_reactants": "O77–Ti81 and Ti81–O101 parted"}]}, "structures": {"about": "Positions in Å of the reacting groups and the atoms that hold them, with the vacuum along +z. The minima and saddles are r²SCAN+rVV10's. The slab is periodic in its plane, so two bonded atoms may be printed a cell apart.", "the path's start": "Sr66 2.74 5.44 11.98; Sr71 5.45 2.75 11.98; O77 2.72 2.87 11.86; Ti81 2.79 2.52 14.03; Ti88 5.47 5.54 13.69; O89 1.39 1.41 13.69; O93 4.21 4.16 13.89; O97 4.15 1.34 13.66; O101 1.47 4.28 14.09; F105 2.84 2.53 15.80; F107 3.34 5.28 15.99; H108 3.73 4.74 15.28", "the saddle": "Sr66 2.74 5.39 12.03; Sr71 5.40 2.75 12.02; O77 2.74 2.80 11.82; Ti81 2.73 2.41 14.30; Ti88 5.55 5.63 13.69; O89 1.38 1.36 13.71; O93 4.22 4.14 13.89; O97 4.13 1.35 13.74; O101 1.39 4.15 13.96; F105 2.70 1.81 15.96; F107 2.90 4.39 15.82; H108 3.76 4.41 14.80", "the path's end": "Sr66 2.72 5.35 12.11; Sr71 5.32 2.74 12.13; O77 2.74 2.68 11.79; Ti81 2.76 1.34 15.18; Ti88 5.55 5.68 13.70; O89 1.35 1.23 14.13; O93 4.27 4.24 13.91; O97 4.19 1.23 14.14; O101 1.28 4.27 13.91; F105 2.76 0.10 16.46; F107 2.77 3.02 15.91; H108 3.87 3.88 14.71"}, "notes_on_the_results": {"doubts": ["The path's start lies 0.62 eV above the adsorbed complex. No path up to it was converged, so a higher saddle may lie there.", "One of the potential's lowest adsorbed complexes reacted as DFT relaxed it, by this step or another, so there may be a way with no barrier.", "On this path Ti81 moves by 1.7 Å and parts from O93, O101 and O77, so the values include pulling it from its site. The molecule may split more easily in another way."]}, "run_times": ["search for the lowest product with the learned potential PET-MAD and D3(BJ) (106 atoms): 338 s on 16 vCPUs (Intel Xeon).", "r²SCAN+rVV10 relaxation, with the learned potential PET-MAD choosing the steps, 10 runs (104 to 108 atoms): 90 to 239 s each on 16 vCPUs (AMD EPYC, AMD EPYC 9755, Intel Xeon, Intel Xeon 6975P-C).", "r²SCAN+rVV10 single point, with a search for lower electronic states, 13 runs (104 to 108 atoms): 222 to 703 s each on 16 vCPUs (AMD EPYC, AMD EPYC 9755, Intel Xeon).", "r²SCAN+rVV10 relaxation of a molecule in the DFT code, with the learned potential PET-MAD choosing the steps (2 atoms): 11 s on 8 vCPUs (AMD EPYC).", "r²SCAN+rVV10 single point of a molecule in the DFT code, with a search for lower electronic states (2 atoms): 17 s on 8 vCPUs (AMD EPYC).", "relaxations with the learned potential PET-MAD and D3(BJ) (106 atoms): 217 s on 8 vCPUs (Intel Xeon).", "search for the step's paths with the learned potential PET-MAD and D3(BJ) (108 atoms): 3,092 s on 16 vCPUs (AMD EPYC).", "starts for a second search with the learned potential PET-MAD and D3(BJ) (108 atoms): 415 s on 8 vCPUs (AMD EPYC).", "searches for saddles and their ends with a learned potential, and not DFT (108 atoms): 91 s on one shared H100.", "single points on a second search's paths with the learned potential PET-MAD and D3(BJ) (108 atoms): 62 s on 4 vCPUs (Intel Xeon).", "r²SCAN+rVV10 search for saddles and their ends in the DFT code, with the learned potential PET-MAD choosing the steps (108 atoms): 1,018 s on 16 vCPUs (AMD EPYC).", "rev-vdW-DF2 single point, with a search for lower electronic states, 2 runs (106 to 108 atoms): 93 to 204 s each on 16 vCPUs (AMD EPYC, AMD EPYC 9755).", "RPBE single point, with a search for lower electronic states, 2 runs (106 to 108 atoms): 157 to 181 s each on 16 vCPUs (Intel Xeon, Intel Xeon 6975P-C).", "HSE06-D3(BJ) single point, with a search for lower electronic states (108 atoms): 37 s on one H100.", "ωB97M-V single point, with a search for lower electronic states, 2 runs (106 to 108 atoms): 82 to 83 s each on one H100.", "rev-vdW-DF2 single point of a molecule in the DFT code, with a search for lower electronic states (2 atoms): 9 s on 8 vCPUs (AMD EPYC).", "RPBE single point of a molecule in the DFT code, with a search for lower electronic states (2 atoms): 6 s on 8 vCPUs (AMD EPYC).", "HSE06-D3(BJ) single point of a molecule in the DFT code, with a search for lower electronic states (2 atoms): 12 s on 8 vCPUs (AMD EPYC).", "ωB97M-V single point of a molecule in the DFT code, with a search for lower electronic states (2 atoms): 30 s on 8 vCPUs (AMD EPYC).", "HSE06-D3(BJ) single point, with a search for lower electronic states (106 atoms): 1,528 s on 16 vCPUs (Intel Xeon 6975P-C).", "a run of the DFT code that needed more memory, 2 runs (106 to 108 atoms): 1,019 to 2,438 s each on 16 vCPUs (AMD EPYC, Intel Xeon).", "rev-vdW-DF2 single points on 3 structures in the DFT code, with a search for lower electronic states (108 atoms): 1,104 s on 16 vCPUs (Intel Xeon).", "RPBE single points on 3 structures in the DFT code, with a search for lower electronic states (108 atoms): 365 s on 16 vCPUs (AMD EPYC).", "HSE06-D3(BJ) single points on 3 structures in the DFT code, with a search for lower electronic states (108 atoms): 11,809 s on 16 vCPUs (Intel Xeon).", "ωB97M-V single points on 3 structures in the DFT code, with a search for lower electronic states (108 atoms): 265 s on one H100.", "r²SCAN+rVV10 force constants by finite differences in the DFT code, 4 runs (106 to 108 atoms): 2,122 to 3,113 s each on 16 vCPUs (Intel Xeon).", "r²SCAN+rVV10 force constants by finite differences in the DFT code (2 atoms): 25 s on 8 vCPUs (AMD EPYC)."]}